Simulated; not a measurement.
{"material": "amorphous Sn₄₄In₂₉Zn₁₇W₁₀ oxide", "nominal_atomic_percent": {"In": 10.41, "O": 64.09, "Sn": 15.8, "W": 3.59, "Zn": 6.1}, "how_its_cells_were_made": "The learned potential PET-MAD-S 1.6 cooled 6 melts of about 100 atoms (starting temperature 3400 to 4000 K) at 74 to 89 K/ps, with its pressure corrected to DFT's, to 45% of their starting temperature, and then to 300 K in a few ps. VASP, in r²SCAN+rVV10 without spin, then relaxed each glass's atoms and volume at 0 K. Springs kept the hot anions from pairing. So fast a quench leaves more disorder than a real glass has, and the composition may really crystallise or unmix.", "cell": "Number 2 of 6. One cell's values scatter about the glass's.", "atoms_in_the_cell": {"In": 10, "O": 62, "Sn": 16, "W": 3, "Zn": 6}, "structure": {"method": "A learned potential's quench, last relaxed in r²SCAN+rVV10 by our DFT code.", "cubic_cell_side_angstrom": 10.878, "positions_angstrom": {"In": [[3.49, 1.08, 10.08], [7.21, 5.51, 2.65], [0.67, 4.61, 2.91], [5.19, 6.16, 8.2], [1.81, 7.82, 2.03], [0.2, 5.09, 7.7], [2.81, 3.92, 6.08], [2.74, 0.91, 6.9], [10.37, 7.52, 10.3], [10.76, 0.03, 3.66]], "O": [[8.24, 10.16, 10.49], [7.18, 1.24, 1.47], [5.26, 2.33, 10.62], [6.16, 8.02, 8.86], [2.0, 0.31, 8.69], [1.58, 7.68, 10.62], [4.35, 1.58, 8.26], [5.54, 6.87, 3.2], [9.83, 3.95, 6.5], [3.79, 1.97, 5.44], [9.55, 1.71, 4.26], [1.52, 8.64, 7.37], [6.64, 2.8, 6.88], [6.73, 8.39, 6.11], [6.94, 0.6, 5.63], [7.59, 3.71, 1.57], [4.24, 10.31, 6.15], [2.42, 5.49, 1.79], [6.25, 9.99, 3.75], [8.63, 6.51, 10.87], [5.18, 4.57, 1.96], [1.2, 3.59, 4.61], [1.11, 4.95, 9.66], [4.32, 4.36, 7.69], [7.37, 5.92, 7.6], [5.86, 2.18, 3.69], [0.66, 8.36, 4.98], [5.06, 10.51, 10.72], [9.27, 9.53, 3.9], [10.09, 8.85, 1.1], [0.21, 6.65, 2.66], [4.25, 6.53, 10.09], [9.27, 1.28, 7.07], [7.34, 1.93, 9.09], [9.33, 6.62, 5.51], [10.76, 9.5, 9.45], [10.51, 1.56, 10.06], [3.9, 1.54, 1.74], [1.4, 2.79, 7.22], [10.8, 3.53, 1.12], [2.11, 10.77, 0.39], [2.08, 2.7, 10.46], [2.94, 7.27, 3.91], [9.77, 6.68, 8.4], [1.49, 1.47, 2.88], [1.37, 9.77, 2.64], [7.04, 4.77, 4.55], [8.27, 7.24, 2.83], [3.72, 8.48, 1.37], [4.16, 7.46, 6.77], [9.53, 4.25, 3.31], [9.73, 3.98, 9.29], [3.82, 9.15, 8.97], [0.78, 0.47, 5.65], [6.39, 4.67, 9.61], [4.16, 4.68, 4.78], [6.66, 10.62, 8.09], [6.33, 8.46, 1.06], [9.94, 0.85, 1.79], [3.78, 10.37, 3.37], [1.76, 5.75, 6.54], [9.1, 9.35, 6.78]], "Sn": [[8.92, 2.49, 2.45], [2.33, 7.53, 5.86], [8.36, 7.55, 7.0], [5.54, 3.1, 8.7], [4.93, 8.4, 10.5], [10.08, 10.65, 0.1], [1.86, 9.28, 9.22], [5.72, 2.68, 1.72], [3.97, 5.65, 3.12], [5.2, 8.74, 2.72], [10.82, 2.38, 5.78], [5.06, 0.58, 4.62], [9.92, 7.65, 3.91], [6.77, 0.56, 10.49], [8.24, 5.31, 9.35], [5.29, 9.12, 7.35]], "W": [[0.38, 3.2, 10.31], [7.53, 1.18, 7.26], [2.59, 0.33, 2.14]], "Zn": [[7.76, 9.71, 5.04], [8.21, 8.3, 1.18], [0.06, 9.63, 6.49], [8.77, 4.73, 5.17], [5.75, 3.56, 5.13], [2.58, 5.82, 10.59]]}}, "density": {"method": "The volume that VASP's r²SCAN+rVV10 gave after the learned potential's quench.", "known_error": "It was 4% from the measured density (root mean square) in 45 oxide glasses and dense films.", "g_per_cm3": 6.43}, "thermal_conductivity": {"method": "Calculated by the harmonic theory of Allen and Feldman, in r²SCAN+rVV10 without spin, by our plane-wave PAW DFT code. That relaxed the cell's atoms again at its volume, to 0.003 eV/Å, and found its force constants by perturbation theory, at 500 eV and Γ. They were interpolated to 4×4×4 wavevectors, with the long-ranged forces of the Born charges. A mode's diffusivity sums its couplings to the others by the heat flux, and we gave that sum's delta function a Gaussian's standard deviation of 1.1 meV, which is four spacings of the lower half of the modes. The modes have Bose–Einstein statistics, and the structure is frozen at every temperature. Anharmonicity, the long free paths of sound waves, any electrons' heat and a film's interfaces are left out.", "known_error": "It usually reads low, and it failed its check on films. For about 55 bulk oxide glasses at room temperature, it gave a median 0.8 of the measured value, and 0.65 to 1.1 for eight in ten. About a quarter of those were measured as diffusivities, which we multiplied by our own heat capacities. For 19 oxide and nitride films the median was 0.8 too, but that range was 0.5 to 1.6, and it predicted the changes between one laboratory's films no better than assuming none. In–Zn and In–Ga–Zn oxides read 0.45 to 0.75, and no oxide of Hf or Zr could be checked. Other temperatures are nearly unchecked, and the cold values can be much lower still, as Si₃N₄'s was at 100 K.", "at_300_k_w_per_m_k": 0.681, "along_x_y_and_z_at_300_k_w_per_m_k": [0.695, 0.705, 0.644], "by_temperature_w_per_m_k": {"100 K": 0.4, "150 K": 0.513, "200 K": 0.589, "250 K": 0.643, "300 K": 0.681, "400 K": 0.729, "500 K": 0.755, "600 K": 0.771}}, "dielectric_response": {"method": "Perturbation theory in r²SCAN+rVV10 by our DFT code, on a shifted 2×2×2 mesh, with the ions' part from the harmonic modes at Γ. One soft mode can dominate that part in a cell.", "known_error": "These weren't themselves checked against measurements. In 356 oxide cells both constants were a median 2% above those of a method in VASP, whose static constant erred by about 25% against measured oxides. That one was 1.6 to 1.8 times too high for five of nine films with much La or Zr, and only 0.4 to 0.6 of the four highest measured constants, those of Nb₂O₅, SrTa₂O₆, LaLuO₃ and a bismuth borate.", "electronic_dielectric_constant": 4.23, "static_dielectric_constant": 17.3, "mean_born_charges_e": {"In": 3.33, "O": -2.06, "Sn": 4.02, "W": 5.51, "Zn": 2.21}}, "run_times": ["r²SCAN+rVV10 relaxation, perturbation theory with a field and Allen–Feldman sums in our DFT code (97 atoms): 689 s on 16 vCPUs (AMD EPYC)."]}